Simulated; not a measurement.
{"formula": "Ba2IrN", "space_group": "P4/mmm", "property": "band gap", "method": {"name": "HSE06, without phonons or spin–orbit coupling", "program": "dft", "known_error": "In our tests HSE06 closed several narrow gaps, of up to 0.3 eV, and an optical one of 0.75 eV. A zero can also be false where the real crystal has a lower symmetry."}, "notes": ["The calculation keeps the crystal's symmetry, so it could miss a gap that needs orbitals or charges to order, or atoms to pair."], "structure": {"cell": {"a": 5.685, "c": 3.769}, "sites": [["Ba", "2e", 0, 0.5, 0.5], ["Ir", "1a", 0, 0, 0], ["N", "1b", 0, 0, 0.5]], "relaxed_in": "r²SCAN+rVV10", "starting_structure": "a calculated one from the Alexandria database"}, "values": {"band_gap_eV": 0.0, "band_gap_with_spin_orbit_eV": null}, "ground_state": {"method": "r²SCAN+rVV10", "program": "dft", "energy_above_hull_meV_per_atom": 0, "band_gap_eV": 0.0, "band_gap_with_spin_orbit_eV": 0.0, "magnetic_order": "none"}, "notes_on_the_results": {"notes": ["HSE06 with spin–orbit coupling wasn't run, since so plain a metal would have no gap with it either."]}, "run_times": {"this_property": ["HSE06 single point with band energies (4 atoms, 175 k-points, bands at 3 k-points): 27 s on 16 vCPUs (AMD EPYC).", "HSE06 single point (4 atoms, 175 k-points): 21 s on 16 vCPUs (AMD EPYC).", "Together these used 13 vCPU-minutes."]}}